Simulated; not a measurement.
{"formula": "CsBr2Cl6", "space_group": "C2/c", "property": "relaxed structure and formation energy", "method": {"name": "r²SCAN+rVV10", "program": "dft", "known_error": "On compounds with a large volume per atom in our tests, it missed measured formation enthalpies by 0.06 eV per atom and volumes by 1.7% on average. Its competing phases and elements may have used any of our builds. Put on one zero, their energies agreed within 0.13 meV per atom in nine of ten, but about one magnetic run in fifty ended in another state."}, "notes": ["DFT took every step of the relaxation. No distortion of lower symmetry was looked for, except any that an order of spins or orbitals brings, so the crystal may be unstable against one.", "The hull is built from a list of measured and predicted phases of these elements, in the same method. Most of those were relaxed by a learned potential and then loosely by DFT, which in a few left the potential's cell as it was.", "A label such as Cl1 counts that element's sites, in the structure's order.", "The formation energy is relative to bcc Cs, solid Br₂ and Cl₂ molecules.", "Its gap is called direct or indirect in the zone of the magnetic cell, which is twice as large as the crystal's primitive cell and folds its bands.", "Where the moments lie on non-metals, the gap in r²SCAN+rVV10 can be far narrower than a hybrid functional's.", "r²SCAN+rVV10 can choose the wrong magnetic order, or give one to a crystal that really has none."], "caution": "Some of these results are doubtful; see the notes after them.", "structure": {"cell": {"a": 11.172, "b": 12.548, "c": 7.825, "beta": 92.89}, "sites": [["Cs", "4e", 0, 0.26, 0.25], ["Br", "8f", 0.3411, 0.319, 0.3365], ["Cl", "8f", 0.115, 0.028, 0.4752], ["Cl", "8f", 0.0692, 0.4643, 0.5684], ["Cl", "8f", 0.2088, 0.3322, 0.8229]], "relaxed_in": "r²SCAN+rVV10", "before_relaxation": {"source": "a calculated one from the Alexandria database", "space_group": "C2/c", "cell": {"a": 9.922, "b": 15.92, "c": 10.955, "beta": 103.47}, "sites": [["Cs", "4e", 0, 0.1992, 0.25], ["Br", "8f", 0.2473, 0.4386, 0.3398], ["Cl", "8f", 0.1829, 0.1998, 0.5827], ["Cl", "8f", 0.1996, 0.4294, 0.7452], ["Cl", "8f", 0.2367, 0.3, 0.9383]]}}, "values": {"formation_energy_eV_per_atom": -0.616, "energy_above_hull_meV_per_atom": 78, "cohesive_energy_eV_per_atom": 1.91, "band_gap_eV": 0.63, "gap_is_direct": false, "least_direct_gap_eV": 0.67, "density_g_per_cm3": 3.06, "volume_Å3_per_atom": 30.43, "magnetic_order": "antiferromagnetic", "kind_of_order_is_decided_in_this_method": true, "net_moment_μB_per_formula_unit": 0.0, "dimensions_of_bonding": 3, "is_polar": false, "nearest_neighbours_Å": {"Cl–Cl": 2.04, "Br–Cl": 2.32, "Cs–Cl": 3.53}, "neighbours": {"Cs": "10 Cl at 3.53 to 4.27 Å and 4 Br (2 at 3.74 and 2 at 3.91 Å) [2 more Cl at 4.43 Å]", "Br": "2 Cl at 2.32 and 2.45 Å (175° apart) and 2 Cs at 3.74 and 3.91 Å", "Cl1": "1 Br at 2.45 Å, 1 Cl at 2.71 Å (Br–Cl–Cl 106°) and 1 Cs at 3.61 Å", "Cl2": "1 Cl at 2.04 Å and 2 Cs at 3.63 and 3.83 Å", "Cl3": "1 Br at 2.32 Å and 2 Cs at 3.53 and 4.27 Å"}, "lowest_mixture_of_other_formulas": [{"formula": "CsBrCl2", "space_group": "R-3m", "share_of_atoms": 0.444, "formation_energy_eV_per_atom": -1.338, "structure_is_by_analogy": true}, {"formula": "Cl2", "space_group": "Cmce", "share_of_atoms": 0.333, "formation_energy_eV_per_atom": -0.207, "structure_is_from": "the Materials Project"}, {"formula": "BrCl", "space_group": "Cmcm", "share_of_atoms": 0.222, "formation_energy_eV_per_atom": -0.132, "structure_is_from": "the Materials Project"}], "energy_above_that_mixture_meV_per_atom": 78}, "notes_on_the_results": {"notes": ["The crystal's relaxation moved far from the starting structure.", "Started from a learned potential's guess instead, DFT relaxes the crystal into another form, which isn't clearly lower."]}, "run_times": {"relaxation_and_ground_state": ["The learned potential PET-MAD, first guess at the structure, which DFT may not use (18 atoms): 15 s on 4 vCPUs (AMD EPYC).", "r²SCAN+rVV10 single point, 33 runs: from 6 s (18 atoms, 3×3×3 k-mesh, spin-polarised, light settings) to 58 s (36 atoms, 40 k-points, spin-polarised) on 16 vCPUs, summing to 10 min.", "r²SCAN+rVV10 single point (18 atoms, 24 k-points, light settings): 17 s on 4 vCPUs (Intel Xeon).", "r²SCAN+rVV10 relaxation, 6 runs (18 atoms): from 16 s (16 k-points, spin-polarised, 2 steps) to 2.3 min (63 k-points, spin-polarised, 17 steps) on 16 vCPUs, summing to 5.3 min.", "r²SCAN+rVV10 single point, 3 runs (18 atoms, 24 k-points, spin-polarised, light settings): 52 to 58 s each on 16 vCPUs (Intel Xeon), summing to 2.8 min.", "r²SCAN+rVV10 single point with band energies, 2 runs (36 atoms, 40 k-points, spin-polarised): 88 s (bands at 44 k-points) and 3.0 min (bands at 76 k-points) on 16 vCPUs (Intel Xeon).", "Together these used 6.2 vCPU-hours."]}}